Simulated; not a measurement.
{"material": "ScGe on c-BN(001)", "family": "contacts to nitride semiconductors", "design": {"semiconductor": "c-BN", "face": "(001)", "contact": "ScGe"}, "name": "ScGe on c-BN(001)", "semiconductor": "c-BN", "semiconductor_face": "(001)", "contact": "ScGe", "contact_structure": "CrB type", "contact_space_group": "Cmcm", "spin": "none, so any magnetic order is left out", "terminating_element": null, "segregated_element": null, "method": "Periodic cells of alternating semiconductor and contact, each with two interfaces and its own orientation of the contact, which takes the strain. The learned potential PET-MAD chose each cell's endings and arrangement. Our DFT code then relaxed all but the semiconductor's middle in r²SCAN (PAW, 480 eV). A barrier joins r²SCAN's Fermi level to the bulk's HSE06 band edges through the electrostatic potential in that middle, with spin–orbit coupling in the valence edge. It and the interface energy are means of the cell's two interfaces. The interface energy is against the bulk semiconductor and the strained contact, whose strain energy is the learned potential's, at the chemical potentials given, which are in the middle of any range that is left free, and against the pure element for any added atoms. That with no reservoir has each cell at the potentials that favour it least, of those that the two crystals allow. A relaxation has settled once its forces are under 0.12 eV/Å and the next step promises under 0.03 eV, or once they are under 0.35 eV/Å and two steps have gained under 0.03 eV.", "check_against_measurements": {"summary": "This method failed its comparison with measurements on such contacts. Against published electron barriers of 13 contacts on GaN and AlN, it was 1.16 eV off (root mean square), though studies of n-type and p-type layers differ by more than that among themselves. Within one study, the difference between two contacts was 1.00 eV off, which is worse than the 0.42 eV of predicting none. AlGaN₂, BN, most compounds and interface energies are unchecked. That comparison came before the search was made to favour stoichiometric faces, and a rerun of most of its cases was still worse than predicting none. The calculated gaps of GaN and AlN are 3.15 and 5.61 eV, against a measured 3.43 (Liu et al., MRS Proceedings) and 6.02 (Physical Review B 82, 075208, 2010). So these values are this method's, and aren't known to be a real contact's.", "properties": {}}, "notes": ["with one cell, the barrier is that of the arrangement found, and another search could give a different one", "every interface is clean and at 0 K; the search lets the outer 3 to 4 Å of each crystal mix, which for a reactive metal can take up most or all of the contact, as that may be only 11 Å thick", "the search is short and can miss the lowest arrangement, and the barriers have no image lowering or band bending", "the k-mesh is shifted to leave out the zone's centre, so states at a band's very edge aren't sampled; a negative barrier means that the Fermi level lies in the band, and its size is rough", "VASP supplied the band edges' small steps from the k-mesh to the true extrema, and the spin–orbit shift", "in choosing the cells, any more or less N than a stoichiometric face has was priced at whichever end of the semiconductor's range of chemical potentials favours it least"], "caution": "Some of these results are doubtful; see the notes after them.", "electron_barrier_eV": 3.54, "hole_barrier_eV": 2.24, "hse06_band_gap_eV": 5.78, "interface_energy_J_per_m2": 1.6, "interface_energy_with_no_reservoir_J_per_m2": 3.43, "values_are": "means over the cells", "cells_without_a_result": 0, "barrier_standard_error_eV": 0.27, "barrier_standard_error_is": "from the 0.27 eV by which such a contact's cells usually scatter", "chemical_potentials_against_the_elements_eV": {"B": -1.32, "N": -1.32, "Sc": -0.91, "Ge": -0.91}, "cells": [{"contact_face": "(110)", "contact_strains_percent": [1.8, -5.8], "area_angstrom2": 39.2, "formula": "B53Ge12N57Sc16", "electron_barrier_eV": 3.54, "hole_barrier_eV": 2.24, "interface_energy_J_per_m2": 1.6, "rough_electron_barriers_at_the_semiconductors_upper_and_lower_faces_from_the_field_in_its_middle_eV": [3.65, 3.42], "k_mesh": [6, 4, 1], "largest_force_eV_per_angstrom": 0.336, "relaxation_settled": true, "thickest_mixed_layer_angstrom": 0.4, "contact_atoms": 28, "contact_atoms_over_3.6_angstrom_from_the_semiconductors": 15, "structure_from_the_learned_potential": {"lattice_angstrom": [[5.11, 0.0, 0.0], [0.0, 7.665, 0.0], [-2.507, -2.562, 30.465]], "species": ["Ge", "Ge", "Ge", "Ge", "Sc", "Sc", "Sc", "N", "N", "N", "Sc", "N", "B", "B", "B", "B", "B", "N", "N", "N", "N", "N", "N", "B", "B", "B", "B", "B", "B", "N", "N", "N", "N", "N", "N", "B", "B", "B", "B", "B", "B", "N", "N", "N", "N", "N", "N", "B", "B", "B", "B", "B", "B", "N", "N", "N", "N", "N", "N", "B", "B", "B", "B", "B", "B", "N", "N", "N", "N", "N", "N", "B", "B", "B", "B", "B", "B", "N", "N", "N", "N", "N", "N", "B", "B", "B", "B", "B", "B", "N", "N", "N", "N", "N", "N", "B", "B", "B", "B", "B", "B", "N", "N", "N", "N", "N", "N", "B", "B", "B", "B", "B", "B", "N", "N", "N", "N", "N", "Sc", "Sc", "Sc", "Sc", "Ge", "Ge", "Ge", "Ge", "Sc", "Sc", "Sc", "Sc", "Ge", "Ge", "Ge", "Ge", "Sc", "Sc", "Sc", "Sc"], "cartesian_positions_angstrom": [[1.48, 2.531, -11.697], [1.491, 6.373, -11.607], [4.957, 4.393, -11.201], [4.908, 0.688, -11.143], [2.475, 0.814, -9.71], [2.568, 4.3, -9.686], [0.013, 6.36, -9.211], [2.893, 2.487, -8.506], [1.269, 0.109, -8.143], [1.249, 4.905, -8.128], [5.066, 2.823, -8.138], [3.852, 5.004, -8.118], [2.553, 5.049, -7.278], [5.106, 5.066, -7.196], [2.404, 7.662, -7.182], [2.642, 2.525, -7.12], [0.173, 0.07, -7.13], [2.548, 6.37, -6.354], [5.106, 6.408, -6.354], [5.099, 1.287, -6.336], [2.562, 1.264, -6.314], [2.549, 3.798, -6.304], [5.095, 3.886, -6.259], [3.83, 6.393, -5.432], [3.867, 1.274, -5.412], [1.272, 6.381, -5.406], [1.25, 1.294, -5.404], [1.254, 3.825, -5.398], [3.846, 3.828, -5.386], [1.277, -0.002, -4.523], [3.836, 7.658, -4.52], [3.827, 5.12, -4.514], [1.279, 5.113, -4.51], [1.273, 2.554, -4.507], [3.837, 2.55, -4.505], [2.559, 0.004, -3.61], [2.556, 2.554, -3.601], [2.554, 5.11, -3.604], [5.111, -0.0, -3.606], [5.111, 2.554, -3.598], [5.109, 5.109, -3.603], [2.555, 1.278, -2.71], [2.555, 3.832, -2.71], [2.555, 6.387, -2.71], [5.11, 1.278, -2.71], [5.11, 3.832, -2.71], [5.11, 6.387, -2.71], [3.832, 6.387, -1.807], [3.832, 1.278, -1.807], [3.832, 3.832, -1.807], [1.278, 6.387, -1.807], [1.278, 1.278, -1.807], [1.278, 3.832, -1.807], [3.832, 7.665, -0.903], [3.832, 2.555, -0.903], [3.832, 5.11, -0.903], [1.278, 7.665, -0.903], [1.278, 2.555, -0.903], [1.278, 5.11, -0.903], [0.0, 5.11, 0.0], [0.0, 0.0, 0.0], [0.0, 2.555, 0.0], [2.555, 5.11, 0.0], [2.555, 0.0, 0.0], [2.555, 2.555, 0.0], [0.0, 6.387, 0.903], [0.0, 1.278, 0.903], [0.0, 3.832, 0.903], [2.555, 6.387, 0.903], [2.555, 1.278, 0.903], [2.555, 3.832, 0.903], [1.278, 3.832, 1.807], [1.278, 6.387, 1.807], [1.278, 1.278, 1.807], [3.832, 3.832, 1.807], [3.832, 6.387, 1.807], [3.832, 1.278, 1.807], [1.278, 5.11, 2.71], [1.278, 7.665, 2.71], [1.278, 2.555, 2.71], [3.832, 5.11, 2.71], [3.832, 7.665, 2.71], [3.832, 2.555, 2.71], [2.556, 2.564, 3.599], [2.555, 5.114, 3.597], [2.555, -0.0, 3.6], [0.0, 2.557, 3.604], [0.002, 5.116, 3.592], [0.002, 0.01, 3.602], [2.554, 3.838, 4.508], [2.558, 1.286, 4.512], [2.559, 6.384, 4.507], [0.004, 6.39, 4.507], [5.116, 3.838, 4.507], [5.114, 1.287, 4.526], [3.842, 3.853, 5.382], [3.843, 6.375, 5.383], [1.273, 3.863, 5.394], [1.277, 6.376, 5.392], [3.826, 1.279, 5.405], [1.289, 1.291, 5.415], [3.831, 0.006, 6.289], [3.852, 5.101, 6.308], [1.287, 5.11, 6.315], [1.29, 0.019, 6.321], [3.817, 2.565, 6.332], [1.28, 2.558, 6.354], [2.568, 7.396, 7.048], [2.558, 2.876, 7.076], [2.603, 5.122, 7.227], [5.116, 7.651, 7.268], [5.097, 5.096, 7.284], [5.043, 2.565, 7.316], [5.099, 6.385, 8.093], [2.613, 6.44, 8.098], [5.026, 1.247, 8.129], [2.564, 3.815, 8.177], [0.008, 3.825, 8.216], [1.288, 2.257, 9.289], [1.312, 5.414, 9.31], [4.029, 7.504, 9.517], [3.877, 3.785, 9.992], [1.542, 7.668, 11.12], [1.478, 3.788, 11.471], [4.865, 5.783, 11.688], [4.885, 1.815, 11.687], [2.51, 5.782, 12.945], [2.526, 1.828, 12.967], [0.063, 7.634, 13.819], [0.02, 3.814, 13.848], [2.767, 7.631, 14.994], [2.739, 3.809, 14.994], [1.096, 5.714, 15.548], [1.101, 1.901, 15.542], [3.803, 5.709, 16.705], [3.813, 1.892, 16.691], [1.348, 7.637, 17.548], [1.363, 3.808, 17.618]]}, "structure_relaxed_in_r2scan": {"lattice_angstrom": [[5.11, 0.0, 0.0], [0.0, 7.665, 0.0], [-2.493, -2.567, 30.603]], "species": ["Ge", "Ge", "Ge", "Ge", "Sc", "Sc", "Sc", "N", "N", "N", "Sc", "N", "B", "B", "B", "B", "B", "N", "N", "N", "N", "N", "N", "B", "B", "B", "B", "B", "B", "N", "N", "N", "N", "N", "N", "B", "B", "B", "B", "B", "B", "N", "N", "N", "N", "N", "N", "B", "B", "B", "B", "B", "B", "N", "N", "N", "N", "N", "N", "B", "B", "B", "B", "B", "B", "N", "N", "N", "N", "N", "N", "B", "B", "B", "B", "B", "B", "N", "N", "N", "N", "N", "N", "B", "B", "B", "B", "B", "B", "N", "N", "N", "N", "N", "N", "B", "B", "B", "B", "B", "B", "N", "N", "N", "N", "N", "N", "B", "B", "B", "B", "B", "B", "N", "N", "N", "N", "N", "Sc", "Sc", "Sc", "Sc", "Ge", "Ge", "Ge", "Ge", "Sc", "Sc", "Sc", "Sc", "Ge", "Ge", "Ge", "Ge", "Sc", "Sc", "Sc", "Sc"], "cartesian_positions_angstrom": [[1.505, 2.532, -11.686], [1.516, 6.367, -11.657], [4.977, 4.417, -11.28], [4.955, 0.653, -11.212], [2.523, 0.798, -9.667], [2.624, 4.281, -9.625], [0.066, 6.351, -9.197], [2.977, 2.474, -8.482], [1.273, 0.135, -8.144], [1.269, 4.922, -8.127], [5.115, 2.698, -8.066], [3.853, 5.056, -8.118], [2.562, 5.074, -7.266], [5.105, 5.063, -7.197], [2.446, 7.665, -7.184], [2.677, 2.532, -7.104], [0.1, 0.056, -7.15], [2.554, 6.383, -6.358], [5.113, 6.403, -6.342], [5.096, 1.268, -6.324], [2.564, 1.272, -6.314], [2.563, 3.798, -6.307], [5.101, 3.871, -6.276], [3.831, 6.395, -5.438], [3.862, 1.276, -5.406], [1.28, 6.386, -5.427], [1.252, 1.292, -5.412], [1.258, 3.82, -5.415], [3.856, 3.828, -5.396], [1.275, 0.0, -4.52], [3.828, 7.661, -4.51], [3.825, 5.122, -4.516], [1.279, 5.114, -4.521], [1.275, 2.551, -4.509], [3.834, 2.548, -4.504], [2.549, -0.002, -3.61], [2.554, 2.554, -3.607], [2.549, 5.114, -3.614], [5.111, -0.005, -3.61], [5.109, 2.555, -3.607], [5.11, 5.113, -3.615], [2.555, 1.278, -2.71], [2.555, 3.832, -2.71], [2.555, 6.387, -2.71], [5.11, 1.278, -2.71], [5.11, 3.832, -2.71], [5.11, 6.387, -2.71], [3.832, 6.387, -1.807], [3.832, 1.278, -1.807], [3.832, 3.832, -1.807], [1.278, 6.387, -1.807], [1.278, 1.278, -1.807], [1.278, 3.832, -1.807], [3.832, 7.665, -0.903], [3.832, 2.555, -0.903], [3.832, 5.11, -0.903], [1.278, 7.665, -0.903], [1.278, 2.555, -0.903], [1.278, 5.11, -0.903], [0.0, 5.11, 0.0], [0.0, 0.0, 0.0], [0.0, 2.555, 0.0], [2.555, 5.11, 0.0], [2.555, 0.0, 0.0], [2.555, 2.555, 0.0], [0.0, 6.387, 0.903], [0.0, 1.278, 0.903], [0.0, 3.832, 0.903], [2.555, 6.387, 0.903], [2.555, 1.278, 0.903], [2.555, 3.832, 0.903], [1.278, 3.832, 1.807], [1.278, 6.387, 1.807], [1.278, 1.278, 1.807], [3.832, 3.832, 1.807], [3.832, 6.387, 1.807], [3.832, 1.278, 1.807], [1.278, 5.11, 2.71], [1.278, 7.665, 2.71], [1.278, 2.555, 2.71], [3.832, 5.11, 2.71], [3.832, 7.665, 2.71], [3.832, 2.555, 2.71], [2.554, 2.555, 3.61], [2.554, 5.108, 3.606], [2.554, -0.0, 3.611], [0.001, 2.56, 3.611], [0.001, 5.108, 3.608], [0.001, 0.002, 3.611], [2.559, 3.832, 4.506], [2.55, 1.282, 4.504], [2.554, 6.379, 4.507], [0.006, 6.386, 4.509], [5.11, 3.833, 4.514], [5.112, 1.284, 4.509], [3.835, 3.841, 5.41], [3.837, 6.384, 5.402], [1.278, 3.839, 5.417], [1.279, 6.376, 5.418], [3.825, 1.273, 5.407], [1.281, 1.289, 5.414], [3.826, 0.004, 6.299], [3.842, 5.104, 6.31], [1.289, 5.101, 6.318], [1.285, 0.02, 6.306], [3.82, 2.556, 6.323], [1.275, 2.55, 6.331], [2.546, 7.56, 7.146], [2.572, 2.686, 7.166], [2.601, 5.116, 7.235], [5.136, 7.663, 7.235], [5.087, 5.102, 7.251], [5.055, 2.549, 7.266], [5.094, 6.394, 8.084], [2.594, 6.438, 8.099], [5.06, 1.245, 8.116], [2.558, 3.819, 8.169], [0.015, 3.818, 8.191], [1.324, 2.223, 9.186], [1.294, 5.43, 9.25], [3.932, 7.566, 9.377], [3.874, 3.76, 9.828], [1.499, 7.642, 11.211], [1.476, 3.779, 11.484], [4.874, 5.759, 11.712], [4.906, 1.841, 11.702], [2.522, 5.747, 13.028], [2.543, 1.843, 13.03], [0.11, 7.63, 13.915], [0.083, 3.789, 13.945], [2.825, 7.625, 15.041], [2.803, 3.798, 15.062], [1.107, 5.704, 15.62], [1.113, 1.886, 15.618], [3.827, 5.719, 16.749], [3.829, 1.872, 16.734], [1.389, 7.625, 17.615], [1.4, 3.797, 17.659]]}}], "notes_on_the_results": {"notes": ["in cell 1 one or more of the contact's atoms have at least four N neighbours, as in their nitride, which the mixed layer's thickness can miss; the barrier is that of this reacted interface", "in cell 1 the two interfaces together hold much more N than the semiconductor's formula gives, as the search could add and remove atoms; a real contact with less N to draw on could have another barrier", "the search could add or remove atoms at the chemical potentials given, as if from a reservoir, and the interface energy includes what that gained; had the two crystals been their only source, with pure elements left over, the same cells would give 3.43 J/m², or less if those elements reacted in turn"]}, "run_times": ["structure search with the learned potential PET-MAD, 2 runs (138 to 152 atoms): 759 to 775 s each on 16 vCPUs (Intel Xeon).", "r²SCAN relaxation in our DFT code (138 atoms): 184 s on 16 vCPUs (AMD EPYC).", "r²SCAN single point in our DFT code (138 atoms): 235 s on 16 vCPUs (AMD EPYC)."]}